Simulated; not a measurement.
{"formula": "WO3", "space_group": "P6/mmm", "property": "Seebeck coefficient against doping and temperature", "of": {"carriers": "electrons"}, "method": {"name": "Boltzmann equation at a constant relaxation time, on r²SCAN's bands with spin–orbit coupling", "program": "The DFT code and BoltzTraP2 26.3.1", "known_error": "In our tests on 18 doped crystals with gaps under 1 eV in r²SCAN, it missed 76 measured coefficients by 24 μV/K in the median, and nine in ten by under 100."}, "notes": ["BoltzTraP2 interpolated the bands from 140 k-points that symmetry leaves distinct, and misses further points near the edges by about 2 meV.", "Each mass is that of one parabolic band with as many electrons and the same conductivity or Seebeck coefficient. Those are of the electrons alone, and count the undoped crystal's own among them.", "The values without an axis are for grains of all orientations side by side.", "While one sign of carrier conducts, the coefficient depends on how the relaxation time changes with energy, and not on its length. The second set of values has scattering in proportion to the density of states, which in doped crystals missed measurements by more, nearly always falling short, and sometimes had the wrong sign.", "The highest power factor is sought among the dopings of 10¹⁷ to 10²¹ per cm³ that give the coefficient the carriers' own sign, and leave the Fermi level within 0.5 eV of the gap.", "Doping only moves the Fermi level in the static crystal's bands, which is crude at 10²¹ per cm³. Phonon drag and polarons are left out, and whether the crystal can be so doped or so heated isn't calculated."], "caution": "Some of these results are doubtful; see the notes after them.", "values": {"net_doping_per_cm3": [1e+18, 1e+19, 1e+20, 1e+21], "seebeck_coefficient_microvolt_per_K": {"300 K": [-477, -294, -149, -25], "600 K": [-599, -403, -214, -50], "900 K": [-492, -444, -253, -74]}, "seebeck_coefficient_with_scattering_by_density_of_states_microvolt_per_K": {"300 K": [-336, -163, -81, -17], "600 K": [-499, -308, -158, -38], "900 K": [-521, -386, -209, -57]}, "seebeck_coefficient_by_axis_microvolt_per_K": {"a": {"300 K": [-483, -302, -156, -23], "600 K": [-606, -409, -219, -47], "900 K": [-491, -446, -254, -69]}, "c": {"300 K": [-473, -289, -144, -26], "600 K": [-595, -399, -212, -53], "900 K": [-492, -442, -252, -77]}}, "conductivity_over_relaxation_time_1e18_per_ohm_m_s": {"300 K": [0.079, 0.79, 7.9, 70], "600 K": [0.078, 0.78, 7.8, 69], "900 K": [0.15, 0.77, 7.5, 67]}, "conductivity_over_relaxation_time_by_axis_1e18_per_ohm_m_s": {"a": {"300 K": [0.043, 0.43, 4.6, 42], "600 K": [0.045, 0.45, 4.6, 41], "900 K": [0.087, 0.46, 4.5, 40]}, "c": {"300 K": [0.15, 1.5, 15, 120], "600 K": [0.14, 1.4, 14, 120], "900 K": [0.26, 1.4, 14, 120]}}, "undoped_seebeck_coefficient_microvolt_per_K": {"600 K": -598, "900 K": -414}, "undoped_seebeck_coefficient_with_scattering_by_density_of_states_microvolt_per_K": {"600 K": -767, "900 K": -542}, "undoped_seebeck_coefficient_by_axis_microvolt_per_K": {"a": {"600 K": -588, "900 K": -411}, "c": {"600 K": -604, "900 K": -416}}, "undoped_conductivity_over_relaxation_time_1e18_per_ohm_m_s": {"600 K": 0.003, "900 K": 0.11}, "undoped_conductivity_over_relaxation_time_by_axis_1e18_per_ohm_m_s": {"a": {"600 K": 0.0018, "900 K": 0.063}, "c": {"600 K": 0.0055, "900 K": 0.19}}, "undoped_carriers_of_each_sign_per_cm3": {"600 K": 3.3e+16, "900 K": 1.2e+18}, "fermi_level_above_the_conduction_band_bottom_eV": {"300 K": [-0.06, 0.01, 0.1, 0.35], "600 K": [-0.2, -0.08, 0.06, 0.35], "900 K": [-0.32, -0.18, 0.01, 0.34]}, "conductivity_mass_in_electron_masses": {"300 K": [0.35, 0.36, 0.36, 0.4], "600 K": [0.36, 0.36, 0.36, 0.41], "900 K": [0.37, 0.37, 0.38, 0.42]}, "seebeck_mass_in_electron_masses": {"300 K": [0.88, 0.97, 1.3, 0.83], "600 K": [1.1, 1.1, 1.2, 0.85], "900 K": [1.1, 1.1, 1.1, 0.85]}, "highest_power_factor_over_relaxation_time_1e10_W_per_m_K2_s": {"300 K": 18, "600 K": 39, "900 K": 58}, "doping_at_that_power_factor_per_cm3": {"300 K": 1e+20, "600 K": 2e+20, "900 K": 3e+20}, "seebeck_coefficient_at_that_power_factor_microvolt_per_K": {"300 K": -125, "600 K": -157, "900 K": -167}, "gap_of_these_bands_eV": 0.9}, "structure": {"cell": {"a": 7.381, "c": 3.797}, "sites": [["W", "3f", 0.5, 0, 0], ["O", "3g", 0.5, 0, 0.5], ["O", "6l", 0.2142, 0.4284, 0]], "relaxed_in": "r²SCAN", "starting_structure": "a calculated one from the Materials Project"}, "ground_state": {"method": "r²SCAN", "program": "dft", "energy_above_hull_meV_per_atom": 48, "magnetic_order": "none"}, "notes_on_the_results": {"notes": ["The undoped crystal's own electrons and holes change the coefficient by 10 μV/K or more up to 10¹⁸ per cm³ at 900 K, and the second set's often at heavier doping and lower temperature too. Those values hang on the gap, and on giving electrons and holes the same relaxation time. r²SCAN usually makes a gap too narrow. HSE06 gives these bands a gap of 1.68 eV.", "The bands have a gap of 0.90 eV, against a gap of 0.97 eV without spin–orbit coupling.", "Within 0.3 eV of their bottom, the conduction bands have minima at Γ (one valley) and at Γ (one valley, 0.03 eV higher).", "The undoped values hang on the gap, and the coefficient above all on the assumption that electrons and holes have the same relaxation time. At 600 K they hold only for a perfect crystal, since a real one's defects can outnumber so few carriers. At 300 K the gap is too wide for the sums to give them.", "The remaining notes are on the crystal's structure and ground state.", "The crystal lies 48 meV per atom above another structure of this formula, a measured one (COD 2106293) in space group P-1.", "At its size, the gap in r²SCAN is typically 20 to 40% too narrow, by our tests, and can be under half the real one."]}, "run_times": {"this_property": ["r²SCAN+SOC single point with band energies, 3 runs (12 atoms, 128 k-points): from 9 s (bands at 30 k-points) to 19 s (bands at 103 k-points) on 16 vCPUs (AMD EPYC), summing to 39 s.", "BoltzTraP2, band interpolation and Boltzmann transport (12 atoms, 10 bands, 140 irreducible k-points): 6 s on 4 vCPUs (AMD EPYC).", "BoltzTraP2, band interpolation and search for valleys (12 atoms, 10 bands, 140 irreducible k-points): 3 s on 4 vCPUs (AMD EPYC).", "Together these used 11 vCPU-minutes."]}}